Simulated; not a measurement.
{"conductor": "CoSi2 (fluorite)", "grain_boundary": "asymmetric 61.9° boundary (1 -5 5)/(-7 -1 1) (Σ17)", "guest": "Co in place of Si", "series": ["Co in place of Si at the asymmetric 61.9° boundary (1 -5 5)/(-7 -1 1) (Σ17) of CoSi2 (fluorite)", "1.98 guests per nm² at the asymmetric 61.9° boundary (1 -5 5)/(-7 -1 1) (Σ17) of CoSi2 (fluorite)"], "method_of_the_energies": "Plane-wave PAW DFT in our DFT code, at 0 K, without vibrations or spin–orbit coupling. The periodic cell has 234 atoms, and two boundaries about 15 Å apart, which an inversion makes alike. r²SCAN relaxed its atoms (to 0.015 eV/Å, on a coarser mesh, and without the program's test for saddles) and its third vector. The energies are single points on a mesh of 20 k-points in the whole zone, in a single layer along the normal, with a Gaussian smearing of 0.15 eV extrapolated to none, and with the search for lower electronic states on. Those in PBEsol and RPBE are on r²SCAN's structures, scaled evenly to each method's own bulk volume. The plane waves fade out smoothly around 510 eV in r²SCAN, 450 eV in PBEsol and 450 eV in RPBE. The segregation energy is the mean cost of moving a guest to the boundary from the perfect crystal, so a negative one favours the boundary. In the perfect crystal the guest is the same antisite, which needn't be the way in which the crystal takes up that excess. That cell is fixed, and has 144 sites and 80 k-points. Any of the host's formula units that are gained or lost count at the bulk's energy. The clean boundary has the same cutoffs and k-points.", "method_of_the_resistance": "Landauer transmission at zero bias between two semi-infinite perfect crystals, from plane-wave PAW DFT in our DFT code, in r²SCAN, PBEsol and LAK (the meta-GGA of Lebeda, Aschebrock and Kümmel), all on one structure. The junction's potential comes from a slab of 357 atoms, with about 15 Å or more of each crystal, k-points that span 38 Å or more, a Gaussian smearing of 0.1 eV and no search for lower electronic states. Each crystal's potential comes from a bulk run of its own. The plane waves fade out smoothly around 510 eV in r²SCAN, 390 eV in PBEsol and 570 eV in LAK. The conductance per area, G, is averaged over the electrons' energies at 300 K, with the atoms at rest, and is summed over 58 inequivalent k-points in r²SCAN, on a fixed mesh of 14×8. With G₁ and G₂ the perfect crystals' ballistic conductances, the specific resistance is 1/G − (1/G₁ + 1/G₂)/2, a formula that takes the arriving electrons' directions to be randomised. 1 fΩ m² is 10⁻¹⁵ Ω m². The junction is one boundary of the periodic cell, cut midway to the next on each side, and not relaxed again. The program's second, refined self-consistent run was left out.", "structure_found_by": "The clean boundary is the lowest that r²SCAN relaxed after a search on learned potentials. Each of its repeats was given 2 guests. 4 independent searches, and one more from their best, made 10,469 trials on the learned PET-MAD-XS, many with annealing, that varied the guests' places and the host's atoms. The learned PET-MAD ranked the best, and another learned potential annealed the lowest again. r²SCAN relaxed 15 candidates, and this is the lowest that ended soundly, as the relaxation's mesh ranked them. No larger repeat was tried, and the search kept the boundary to a layer about 10 Å thick. The host could rebuild, so the added resistance includes any change of the host's own form, and the segregation energy any gain that the clean boundary's search had missed. A guest here is one more Co atom and one Si atom fewer, on no fixed site.", "tests": "For three lone O and C atoms at such boundaries in Ru and Cu, finer meshes at the boundary changed the segregation energy by at most 0.025 eV (2.5%). A finer sum over k-points, with 15 Å of each crystal in place of 11, changed the added resistance by at most 3% of itself. Thicker grains weren't tested with a guest. Without one, grains about 1.7 times as thick changed the resistance by 7% in MoSi2, by 4% in Cu and by under 2% in seven other conductors. On 15 ordered grain boundaries in 11 conductors, 25 Å of each crystal in the slab changed the resistance by at most 0.5%. As a second code, SIESTA with TBtrans repeated 21 of our smaller general boundaries and faults in PBEsol, on the same structures and by the same formula. Of those, 9 had guests, and all were drawn at random. Our DFT code's whole resistance differed from SIESTA's by a median 0.9%, and by at most 19%.", "lab_check": "We found no usable measurement of what a known amount of an impurity adds to a boundary's resistance. On elemental metals' clean boundaries this method missed its lab check, as in earlier studies, since real polycrystals resisted up to several times as much. These energies haven't been compared with measurements.", "geometry": {"chosen": "At random, from the boundaries with unlike planes on the two sides that fit a small periodic cell, are turned by over 15° and lie over 10° from a symmetric one, leaving out those near Σ3 to Σ11. It stands for a general boundary, but isn't a draw from a real film's.", "lower grain": {"plane": "(1 -5 5)", "along_x": "[0 -1 -1]"}, "upper grain": {"plane": "(-7 -1 1)", "along_x": "[0 -1 -1]"}, "disorientation_deg": 61.9, "that_smallest_equivalent_rotation's_axis_from_the_boundary's_normal_deg": 37, "sigma": 17, "largest_strain_of_either_grain_in_the_plane_percent": 0.0, "r²SCAN_lattice_constants_A": [5.316, 5.316, 5.316]}, "doubts": ["The added resistance includes any change of the host's own form, which wasn't told apart from the guests' effect.", "Some of these results are doubtful; see the notes after them."], "guests_per_nm2": 1.98, "Co_atoms_beyond_the_formula's_per_nm2": 3.0, "segregation_energy_eV": {"r²SCAN": -1.45, "PBEsol": -1.88, "RPBE": -1.57}, "resistance": {"r²SCAN": {"specific_resistance_fOhm_m2": 2.99, "conductance_per_fOhm_m2": 0.2357, "perfect_crystal's_ballistic_conductance_per_fOhm_m2": {"lower grain": 0.8, "upper grain": 0.792}, "percent_of_channels_reflected": {"lower grain": 70.5, "upper grain": 70.2}, "percent_that_must_reflect_for_want_of_a_channel_at_the_same_wavevector_of_this_cell": {"lower grain": 6.0, "upper grain": 5.0}, "change_in_the_resistance_on_every_other_k_point_percent": -0.5}, "PBEsol": {"specific_resistance_fOhm_m2": 2.85, "conductance_per_fOhm_m2": 0.2443, "perfect_crystal's_ballistic_conductance_per_fOhm_m2": {"lower grain": 0.806, "upper grain": 0.801}, "percent_of_channels_reflected": {"lower grain": 69.7, "upper grain": 69.5}, "percent_that_must_reflect_for_want_of_a_channel_at_the_same_wavevector_of_this_cell": {"lower grain": 6.0, "upper grain": 5.0}, "change_in_the_resistance_on_every_other_k_point_percent": -0.9}, "LAK": {"specific_resistance_fOhm_m2": 3.15, "conductance_per_fOhm_m2": 0.2266, "perfect_crystal's_ballistic_conductance_per_fOhm_m2": {"lower grain": 0.796, "upper grain": 0.784}, "percent_of_channels_reflected": {"lower grain": 71.5, "upper grain": 71.1}, "percent_that_must_reflect_for_want_of_a_channel_at_the_same_wavevector_of_this_cell": {"lower grain": 6.0, "upper grain": 5.0}, "change_in_the_resistance_on_every_other_k_point_percent": 0.0}}, "its_range_across_methods_as_percent_of_their_mean": 9.9, "resistivity_that_one_such_boundary_across_a_line_every_10_nm_would_add_uOhm_cm": {"r²SCAN": 29.9, "PBEsol": 28.5, "LAK": 31.5}, "the_clean_boundary": {"r²SCAN_energy_J_m2": 1.13, "specific_resistance_fOhm_m2": {"r²SCAN": 2.97, "PBEsol": 2.86, "LAK": 3.09}}, "added_resistance": {"fOhm_m2": {"r²SCAN": 0.02, "PBEsol": -0.01, "LAK": 0.06}, "as_percent_of_the_clean": {"r²SCAN": 0.6, "PBEsol": -0.3, "LAK": 1.9}, "agreement": "It's within our margin of 1.5% in some of the methods.", "fOhm_m2_on_every_other_k_point": {"r²SCAN": -0.05, "PBEsol": -0.09, "LAK": 0.02}}, "the_boundary": {"about": "In r²SCAN, against the perfect crystal with as many atoms, so that the excess volume and the changes in pairs include the change of composition. An atom is disturbed if its dozen or so nearest neighbours lie, as a root mean square, over 0.23 Å from their places on either side, where one of the wrong element counts as missing. A guest's neighbours reach to 1.25 times its shortest bond to another element, allowing for the atoms' sizes.", "the_guest_in_the_bulk": {"sort": "in an atom's place", "neighbours_A": [["Co", 2.27], ["Co", 2.27], ["Co", 2.27], ["Co", 2.27], ["Si", 2.65], ["Si", 2.65], ["Si", 2.65], ["Si", 2.65], ["Si", 2.65], ["Si", 2.66]], "Voronoi_volume_A3": 13.2}, "with_the_guests": {"repeat's_area_A2": 100.9, "excess_volume_A3_per_A2": 0.02, "disturbed_atoms_per_nm2": 66.4, "thickness_of_their_layer_A": 8.7, "change_in_pairs_within_2.48_A_per_nm2": {"Si–Si": 5.9, "Si–Co": -9.9, "Co–Co": 2.0}, "shortest_distances_A": {"Si–Si": {"here": 2.3, "in_the_bulk": 2.66}, "Si–Co": {"here": 2.16, "in_the_bulk": 2.3}, "Co–Co": {"here": 2.44, "in_the_bulk": 3.76}}, "roomiest_hole's_distance_to_its_atoms_A": {"here": 2.3, "in_the_bulk": 2.3}}, "clean": {"repeat's_area_A2": 100.9, "excess_volume_A3_per_A2": 0.18, "disturbed_atoms_per_nm2": 66.4, "thickness_of_their_layer_A": 9.1, "change_in_pairs_within_2.48_A_per_nm2": {"Si–Si": 5.9, "Si–Co": -12.9, "Co–Co": 0.0}, "shortest_distances_A": {"Si–Si": {"here": 2.29, "in_the_bulk": 2.66}, "Si–Co": {"here": 2.17, "in_the_bulk": 2.3}, "Co–Co": {"here": 2.54, "in_the_bulk": 3.76}}, "roomiest_hole's_distance_to_its_atoms_A": {"here": 2.3, "in_the_bulk": 2.3}}}, "structure": {"repeat_in_the_plane_A": [[7.5173, 0.0, 0.0], [1.8793, 13.4211, 0.0]], "lower_crystal": {"fills_the_heights_below_A": 0.0, "vectors_A": [[-3.7586, 0.0, 0.0], [-1.8793, -13.4211, 0.0], [0.0, 5.2632, 0.7443]], "atoms_A": [["Co", 7.517, 10.79, -0.372], ["Si", 5.638, 12.105, -0.186], ["Si", 1.879, 14.737, 0.186]]}, "atoms_between_A": [["Si", 3.759, 1.277, 0.233], ["Si", 7.518, 1.277, 0.234], ["Co", 5.639, 2.642, 0.351], ["Co", 1.88, 2.641, 0.36], ["Si", 7.519, 3.99, 0.68], ["Si", 3.76, 3.989, 0.682], ["Si", 7.517, 6.594, 0.926], ["Si", 3.759, 6.595, 0.928], ["Co", 5.639, 7.948, 1.039], ["Co", 1.879, 7.947, 1.043], ["Si", 7.519, 9.23, 1.289], ["Si", 3.759, 9.228, 1.291], ["Si", 7.517, 11.7, 1.82], ["Si", 3.758, 11.698, 1.822], ["Co", 1.881, 12.988, 1.898], ["Co", 5.636, 12.989, 1.898], ["Si", 5.638, 0.941, 1.943], ["Si", 1.88, 0.946, 1.956], ["Si", 5.639, 3.764, 2.367], ["Si", 1.881, 3.767, 2.376], ["Co", 7.518, 5.176, 2.797], ["Co", 3.761, 5.177, 2.798], ["Si", 5.639, 6.503, 2.806], ["Si", 1.88, 6.499, 2.808], ["Si", 5.64, 9.051, 2.934], ["Si", 1.88, 9.048, 2.94], ["Si", 5.635, 11.547, 3.712], ["Si", 1.883, 11.544, 3.713], ["Co", 7.518, 10.024, 3.757], ["Co", 3.76, 10.02, 3.759], ["Si", 7.523, 0.72, 3.844], ["Si", 3.753, 0.721, 3.844], ["Co", 5.638, 2.043, 3.911], ["Co", 1.879, 2.056, 3.938], ["Si", 7.513, 3.271, 4.053], ["Si", 3.763, 3.271, 4.054], ["Si", 7.522, 6.696, 4.524], ["Si", 3.757, 6.696, 4.525], ["Co", 5.639, 8.0, 4.821], ["Co", 1.881, 7.997, 4.828], ["Si", 5.64, 0.618, 5.607], ["Co", 7.51, 4.799, 5.658], ["Co", 3.768, 4.799, 5.658], ["Si", 1.881, 0.664, 5.659], ["Si", 5.639, 3.514, 5.689], ["Co", 1.892, 12.781, 5.705], ["Co", 5.628, 12.784, 5.705], ["Si", 1.881, 3.525, 5.718], ["Co", 5.639, 10.347, 5.767], ["Co", 1.878, 10.34, 5.777], ["Si", 7.521, 8.943, 6.037], ["Si", 3.756, 8.942, 6.038], ["Si", 5.639, 6.063, 6.09], ["Si", 1.88, 6.057, 6.117], ["Si", 7.518, 11.552, 6.54], ["Si", 3.76, 11.542, 6.545], ["Co", 5.64, 8.197, 7.306], ["Co", 1.88, 8.164, 7.34], ["Si", 7.507, 0.606, 7.482], ["Si", 3.775, 0.607, 7.482], ["Si", 5.64, 2.306, 7.646], ["Si", 1.881, 2.367, 7.748], ["Si", 3.721, 4.369, 7.867], ["Si", 7.558, 4.369, 7.867], ["Co", 1.882, 11.818, 8.017], ["Co", 5.64, 11.818, 8.018], ["Si", 5.639, 6.265, 8.497], ["Si", 1.881, 6.154, 8.525], ["Si", 7.521, 7.961, 8.692], ["Si", 3.757, 7.962, 8.693], ["Co", 3.787, 2.249, 8.939], ["Co", 7.491, 2.249, 8.94], ["Si", 5.639, 9.745, 9.06], ["Si", 1.879, 9.747, 9.062], ["Co", 5.639, 4.02, 9.351], ["Si", 7.521, 11.576, 9.385], ["Si", 3.76, 11.58, 9.389], ["Co", 7.487, 5.795, 9.692], ["Co", 3.792, 5.794, 9.693], ["Si", 5.644, 13.365, 9.852], ["Si", 1.879, 13.365, 9.852], ["Si", 1.88, 1.89, 10.305], ["Si", 5.64, 1.8, 10.313], ["Co", 3.757, 9.493, 10.37], ["Co", 7.521, 9.49, 10.371], ["Si", 7.601, 3.724, 10.719], ["Si", 3.679, 3.724, 10.72], ["Si", 1.881, 5.563, 11.045], ["Co", 3.762, 13.169, 11.093], ["Si", 5.64, 5.646, 11.104], ["Co", 7.519, 13.131, 11.11], ["Si", 3.761, 7.422, 11.371], ["Si", 7.517, 7.422, 11.373], ["Si", 5.638, 9.253, 11.68], ["Si", 1.882, 9.248, 11.685], ["Co", 5.64, 3.475, 11.888], ["Co", 1.881, 3.443, 12.006], ["Si", 3.762, 11.07, 12.06], ["Si", 7.52, 11.048, 12.073], ["Si", 5.636, 12.899, 12.445], ["Si", 1.886, 12.898, 12.446], ["Co", 1.881, 7.152, 12.667], ["Co", 5.637, 7.187, 12.704], ["Si", 5.64, 1.317, 12.815], ["Si", 1.883, 1.299, 12.838], ["Si", 7.494, 3.183, 13.257], ["Si", 3.785, 3.183, 13.258], ["Co", 1.888, 10.802, 13.379], ["Co", 5.635, 10.805, 13.379], ["Si", 5.639, 5.053, 13.616], ["Si", 1.882, 5.051, 13.64], ["Si", 7.523, 6.889, 13.991], ["Si", 3.754, 6.888, 13.992], ["Co", 7.504, 1.058, 14.131], ["Co", 3.778, 1.057, 14.134], ["Si", 1.884, 8.714, 14.362], ["Si", 5.638, 8.731, 14.386]], "upper_crystal": {"fills_the_heights_above_A": 14.53, "vectors_A": [[-3.7586, 0.0, 0.0], [1.8794, -13.4211, 0.0], [0.0, 3.6842, 0.7443]], "atoms_A": [["Co", 5.64, 9.759, 18.624], ["Si", 3.761, 10.022, 17.321], ["Si", 0.003, 10.548, 14.716]]}}, "notes_on_the_results": {"doubts": ["Atoms in the middle between the two boundaries lie up to 0.2 Å from the crystal's sites, so the junction is strained where it meets the perfect crystals, and a longer cell may give other values.", "Moments lower the guest's cell of the bulk by 0.32 eV in r²SCAN (with up to 1.7 μB) and 0.05 eV in RPBE (with up to 1.2 μB). Not every method gains by them, so they may be a functional's error. The energy takes that state, unrelaxed, but the structure and the resistance are those of the higher state without spin.", "In r²SCAN, PBEsol and LAK: a crystal's potential in the slab strays from its bulk's by over 0.15 eV somewhere, so the slab may be too short."]}, "run_times": ["search for the boundary's low forms, on the learned potentials PET-MAD-XS and PET-MAD, 5 runs: 6,057 to 6,133 s each on 32 vCPUs (AMD EPYC).", "anneals by molecular dynamics, and relaxations with a learned potential, and not DFT (234 atoms): 491 s on one shared H100.", "r²SCAN relaxation of a form of the boundary, in our DFT code, 15 runs (234 atoms): 13 to 19 s each on one H100.", "r²SCAN relaxation of the guest in the perfect crystal, in our DFT code (144 atoms): 11 s on one H100.", "r²SCAN single point of the perfect supercell, in our DFT code, 2 runs (144 atoms): 8 to 44 s each on one H100.", "r²SCAN single point of the guest in the perfect crystal, in our DFT code (144 atoms): 97 s on one H100.", "PBEsol relaxation of the bulk, in our DFT code (3 atoms): 7 s on 16 vCPUs (AMD EPYC).", "PBEsol single point of the guest in the perfect crystal, in our DFT code (144 atoms): 56 s on one H100.", "PBEsol single point of the perfect supercell, in our DFT code (144 atoms): 27 s on one H100.", "RPBE relaxation of the bulk, in our DFT code (3 atoms): 10 s on 16 vCPUs (AMD EPYC).", "RPBE single point of the guest in the perfect crystal, in our DFT code (144 atoms): 58 s on one H100.", "RPBE single point of the perfect supercell, in our DFT code (144 atoms): 31 s on one H100.", "r²SCAN single point of the bicrystal with its guests, in our DFT code (234 atoms): 184 s on one H100.", "r²SCAN single points of the grains' perfect crystals, in our DFT code (3 atoms): 16 s on one H200.", "PBEsol single point of the bicrystal with its guests, in our DFT code (234 atoms): 38 s on one H100.", "PBEsol single points of the grains' perfect crystals, in our DFT code (3 atoms): 15 s on one H200.", "RPBE single point of the bicrystal with its guests, in our DFT code (234 atoms): 44 s on one H100.", "RPBE single points of the grains' perfect crystals, in our DFT code (3 atoms): 13 s on one H200.", "r²SCAN single point of the bicrystal, in our DFT code (234 atoms): 47 s on one H200.", "PBEsol single point of the bicrystal, in our DFT code (234 atoms): 19 s on one H200.", "RPBE single point of the bicrystal, in our DFT code (234 atoms): 36 s on one H200.", "r²SCAN transmission in our DFT code, 2 runs (357 atoms): 174 to 194 s each on one H100.", "PBEsol transmission in our DFT code, 2 runs (357 atoms): 136 to 137 s each on one H100.", "LAK transmission in our DFT code, 2 runs (357 atoms): 200 to 213 s each on one H100."]}